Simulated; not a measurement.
{"formula": "C18H12Fe2O7S", "space_group": "P-1", "property": "electric field gradients and quadrupole couplings", "method": {"name": "r²SCAN+rVV10", "program": "dft", "known_error": "In our tests on 74 crystals, 83 quadrupole couplings of various elements lay typically 10% from the measured ones, and within 25% four times in five, though small ones can be far off."}, "notes": ["The gradients are for atoms at rest. Vzz is the tensor's principal value of largest size. A coupling is the size of eQVzz/h, for the isotope's tabulated quadrupole moment Q (Stone, IAEA, INDC(NDS)-0833, 2021). A site's number counts its element's sites in the structure's order.", "Our tests had no ²H. Where water or a CH₃, NH₃ or NH₄ group turns, a measured coupling is an average, and can be far smaller.", "The remaining notes are on the crystal's structure and ground state.", "In a crystal of molecules, the gap in r²SCAN+rVV10 was typically 35 to 45% narrower than by G₀W₀ in our tests."], "caution": "Some of these results are doubtful; see the notes after them.", "structure": {"cell": {"a": 7.952, "b": 8.608, "c": 12.976, "alpha": 99.42, "beta": 99.33, "gamma": 94.62}, "sites": [["Fe", "2i", 0.0275, 0.3256, 0.3], ["Fe", "2i", 0.1605, 0.4267, 0.7301], ["H", "2i", 0.0421, 0.3264, 0.8937], ["H", "2i", 0.1043, 0.0759, 0.1699], ["H", "2i", 0.1299, 0.6024, 0.916], ["H", "2i", 0.2508, 0.812, 0.1076], ["H", "2i", 0.3227, 0.4718, 0.2531], ["H", "2i", 0.3304, 0.2574, 0.2404], ["H", "2i", 0.3044, 0.2675, 0.9997], ["H", "2i", 0.3598, 0.0991, 0.0563], ["H", "2i", 0.3984, 0.7643, 0.4868], ["H", "2i", 0.4213, 0.1242, 0.9346], ["H", "2i", 0.4173, 0.0548, 0.5892], ["H", "2i", 0.5076, 0.9707, 0.2227], ["C", "2i", 0.0172, 0.5562, 0.8567], ["C", "2i", 0.0166, 0.1644, 0.1586], ["C", "2i", 0.0159, 0.6136, 0.1685], ["C", "2i", 0.0951, 0.3235, 0.1625], ["C", "2i", 0.1374, 0.222, 0.3886], ["C", "2i", 0.1502, 0.2203, 0.7067], ["C", "2i", 0.1526, 0.9035, 0.9024], ["C", "2i", 0.1726, 0.7438, 0.6758], ["C", "2i", 0.1766, 0.7016, 0.2327], ["C", "2i", 0.22, 0.691, 0.3404], ["C", "2i", 0.2538, 0.3549, 0.2329], ["C", "2i", 0.2938, 0.4639, 0.6373], ["C", "2i", 0.2821, 0.8025, 0.1908], ["C", "2i", 0.3463, 0.4688, 0.8305], ["C", "2i", 0.322, 0.1426, 0.9826], ["C", "2i", 0.3668, 0.7751, 0.4041], ["C", "2i", 0.4275, 0.8901, 0.255], ["C", "2i", 0.4703, 0.8762, 0.361], ["O", "2i", 0.1332, 0.0848, 0.6887], ["O", "2i", 0.1591, 0.0631, 0.9262], ["O", "2i", 0.207, 0.1519, 0.4475], ["O", "2i", 0.2751, 0.834, 0.93], ["O", "2i", 0.3007, 0.8045, 0.6635], ["O", "2i", 0.3828, 0.4784, 0.5777], ["O", "2i", 0.4714, 0.494, 0.8909], ["S", "2i", 0.0726, 0.5752, 0.3944]], "relaxed_in": "r²SCAN+rVV10", "starting_structure": "a measured one from the Crystallography Open Database"}, "values": {"sites": {"Fe1": {"Vzz_1e21_V_per_m2": -4.56, "asymmetry": 0.21}, "Fe2": {"Vzz_1e21_V_per_m2": -5.59, "asymmetry": 0.4}, "H1": {"Vzz_1e21_V_per_m2": 2.82, "asymmetry": 0.08, "isotope": "2H", "quadrupole_coupling_size_MHz": 0.195, "highest_NQR_line_MHz": 0.15}, "H2": {"Vzz_1e21_V_per_m2": 2.84, "asymmetry": 0.1, "isotope": "2H", "quadrupole_coupling_size_MHz": 0.196, "highest_NQR_line_MHz": 0.152}, "H3": {"Vzz_1e21_V_per_m2": 2.77, "asymmetry": 0.09, "isotope": "2H", "quadrupole_coupling_size_MHz": 0.192, "highest_NQR_line_MHz": 0.148}, "H4": {"Vzz_1e21_V_per_m2": 2.79, "asymmetry": 0.07, "isotope": "2H", "quadrupole_coupling_size_MHz": 0.193, "highest_NQR_line_MHz": 0.148}, "H5": {"Vzz_1e21_V_per_m2": 2.96, "asymmetry": 0.06, "isotope": "2H", "quadrupole_coupling_size_MHz": 0.205, "highest_NQR_line_MHz": 0.157}, "H6": {"Vzz_1e21_V_per_m2": 2.89, "asymmetry": 0.06, "isotope": "2H", "quadrupole_coupling_size_MHz": 0.2, "highest_NQR_line_MHz": 0.153}, "H7": {"Vzz_1e21_V_per_m2": 2.82, "asymmetry": 0.08, "isotope": "2H", "quadrupole_coupling_size_MHz": 0.195, "highest_NQR_line_MHz": 0.15}, "H8": {"Vzz_1e21_V_per_m2": 2.79, "asymmetry": 0.08, "isotope": "2H", "quadrupole_coupling_size_MHz": 0.193, "highest_NQR_line_MHz": 0.149}, "H9": {"Vzz_1e21_V_per_m2": 2.85, "asymmetry": 0.06, "isotope": "2H", "quadrupole_coupling_size_MHz": 0.197, "highest_NQR_line_MHz": 0.151}, "H10": {"Vzz_1e21_V_per_m2": 2.79, "asymmetry": 0.08, "isotope": "2H", "quadrupole_coupling_size_MHz": 0.193, "highest_NQR_line_MHz": 0.149}, "H11": {"Vzz_1e21_V_per_m2": 2.88, "asymmetry": 0.05, "isotope": "2H", "quadrupole_coupling_size_MHz": 0.199, "highest_NQR_line_MHz": 0.152}, "H12": {"Vzz_1e21_V_per_m2": 2.88, "asymmetry": 0.05, "isotope": "2H", "quadrupole_coupling_size_MHz": 0.199, "highest_NQR_line_MHz": 0.152}, "C1": {"Vzz_1e21_V_per_m2": 3.32, "asymmetry": 0.46}, "C2": {"Vzz_1e21_V_per_m2": 1.0, "asymmetry": 0.95}, "C3": {"Vzz_1e21_V_per_m2": 1.45, "asymmetry": 0.4}, "C4": {"Vzz_1e21_V_per_m2": 2.62, "asymmetry": 0.3}, "C5": {"Vzz_1e21_V_per_m2": -6.46, "asymmetry": 0.12}, "C6": {"Vzz_1e21_V_per_m2": -6.64, "asymmetry": 0.01}, "C7": {"Vzz_1e21_V_per_m2": -3.47, "asymmetry": 0.85}, "C8": {"Vzz_1e21_V_per_m2": -6.45, "asymmetry": 0.1}, "C9": {"Vzz_1e21_V_per_m2": 2.41, "asymmetry": 0.42}, "C10": {"Vzz_1e21_V_per_m2": -2.51, "asymmetry": 0.09}, "C11": {"Vzz_1e21_V_per_m2": 2.31, "asymmetry": 0.49}, "C12": {"Vzz_1e21_V_per_m2": -6.7, "asymmetry": 0.11}, "C13": {"Vzz_1e21_V_per_m2": 2.79, "asymmetry": 0.14}, "C14": {"Vzz_1e21_V_per_m2": -6.73, "asymmetry": 0.06}, "C15": {"Vzz_1e21_V_per_m2": 4.79, "asymmetry": 0.05}, "C16": {"Vzz_1e21_V_per_m2": 2.96, "asymmetry": 0.17}, "C17": {"Vzz_1e21_V_per_m2": 3.06, "asymmetry": 0.12}, "C18": {"Vzz_1e21_V_per_m2": 3.07, "asymmetry": 0.07}, "O1": {"Vzz_1e21_V_per_m2": -1.39, "asymmetry": 0.54, "Vzz_axis": "towards a neighbouring C", "isotope": "17O", "quadrupole_coupling_size_MHz": 0.86, "highest_NQR_line_MHz": 0.245}, "O2": {"Vzz_1e21_V_per_m2": 15.6, "asymmetry": 0.42, "Vzz_axis": "at 35° to its shortest bond (to C)", "isotope": "17O", "quadrupole_coupling_size_MHz": 9.63, "highest_NQR_line_MHz": 2.8}, "O3": {"Vzz_1e21_V_per_m2": -0.63, "asymmetry": 0.76, "Vzz_axis": "towards a neighbouring C", "isotope": "17O", "quadrupole_coupling_size_MHz": 0.388, "highest_NQR_line_MHz": 0.107}, "O4": {"Vzz_1e21_V_per_m2": -14.5, "asymmetry": 0.11, "Vzz_axis": "at 90° to its shortest bond (to C)", "isotope": "17O", "quadrupole_coupling_size_MHz": 8.98, "highest_NQR_line_MHz": 2.69}, "O5": {"Vzz_1e21_V_per_m2": 0.92, "asymmetry": 0.87, "Vzz_axis": "at 87° to its shortest bond (to C)", "isotope": "17O", "quadrupole_coupling_size_MHz": 0.568, "highest_NQR_line_MHz": 0.153}, "O6": {"Vzz_1e21_V_per_m2": 1.82, "asymmetry": 0.72, "Vzz_axis": "at 88° to its shortest bond (to C)", "isotope": "17O", "quadrupole_coupling_size_MHz": 1.13, "highest_NQR_line_MHz": 0.313}, "O7": {"Vzz_1e21_V_per_m2": -1.6, "asymmetry": 0.84, "Vzz_axis": "towards a neighbouring C", "isotope": "17O", "quadrupole_coupling_size_MHz": 0.991, "highest_NQR_line_MHz": 0.269}, "S": {"Vzz_1e21_V_per_m2": 13.4, "asymmetry": 0.97, "isotope": "33S", "quadrupole_coupling_size_MHz": 22.5, "highest_NQR_line_MHz": 12.9}}}, "ground_state": {"method": "r²SCAN+rVV10", "program": "dft", "energy_above_hull_meV_per_atom": 300, "magnetic_order": "none"}, "notes_on_the_results": {"notes": ["By Löwdin's projections, O2's p orbital along the axis of Vzz holds 1.27 electrons, and the two across it 1.71 each on average; O4's p orbital along the axis of Vzz holds 1.81 electrons, and the two across it 1.49 each on average; O6's p orbital along the axis of Vzz holds 1.47 electrons, and the two across it 1.53 each on average. These counts move charge from anions to cations, so they compare only between sites with like neighbours, and to about 0.03 electron. In our tests such counts followed large changes of a gradient, but not always those of about 10%.", "Where the asymmetry is near 1, Vzz's sign and axis say little.", "The remaining notes are on the crystal's structure and ground state.", "Its volume ends 6% smaller than in the measured structure from which it began. The calculation leaves out thermal and zero-point expansion."]}, "run_times": {"this_property": ["r²SCAN+rVV10 single point with electric field gradients (80 atoms, 60 k-points): 34 s on 16 vCPUs (AMD EPYC).", "r²SCAN+rVV10 single point (80 atoms, 60 k-points): 2.4 min on 16 vCPUs (Intel Xeon).", "Together these used 47 vCPU-minutes."]}}